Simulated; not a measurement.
{"film": "hydrogenated amorphous silicon, with 10% H", "guest": "Na", "charge": "+1", "method": "Plane-wave PAW DFT in our DFT code, at Γ, in fixed periodic cells with one added atom of the guest. Many starts were proposed by a learned potential, and r²SCAN found every structure here, with a cutoff of 330 eV, coarse grids and a held total spin. Energies are single points at those structures, with a free spin and the program's search for lower electronic states, in r²SCAN, r²SCAN+rVV10 and PBEsol at 570 eV, and in HSE06 and DD-PBE0 at 510 eV. (The cutoffs are smooth, and the program's warnings quote their upper ends, 10% higher.) Another method may prefer another site, spin or path than r²SCAN's. DD-PBE0 is PBE0 with 1/ε∞ of exact exchange, here 0.09. A full shell with a wide gap was tested for a magnetic state only in r²SCAN. There is no spin–orbit coupling, and no thermal or zero-point term. A cell's highest filled and lowest empty Kohn–Sham levels are given where they lie at the guest, shifted for its images, which can put them outside the gap.", "cells": "The film is modelled by 6 periodic cells, with no surface, which were chosen from 20 for a low energy, a wide gap and few dangling bonds. First learned NEP potentials quenched them from the melt at a median rate of about 20 K/ps and a chosen density, with springs against gas molecules, and the learned PET-MAD-S 1.6 annealed those. r²SCAN, in an earlier build of our DFT code, then aged each by keeping whichever of over 100 local disturbances lowered it, and r²SCAN+rVV10 relaxed it to zero stress. This record uses 3 of them.", "check_against_measurements": "This has only loose comparisons, with trap-limited diffusion in amorphous silicon without hydrogen. r²SCAN's barriers of Cu⁺, Ag⁺ and Li⁺ are 9%, 27% and 41% under those, and neutral Au's is 29% over. In the method's main check, which it missed, singly charged ions' barriers in SiO₂ and As₂Se₃ were about a quarter too low.", "known_errors": "Cells' barriers scatter by a median 21% of their mean. A missed chain leaves a barrier too high, and a missed site too low. Searched twice as hard from another seed, 11 barriers under 2.8 eV moved by a mean of 7% (37% at worst). Higher ones are usually too high: 11 moved by a mean of 12% (39% at worst), mostly downwards. The RPA, at r²SCAN's structures, differed from 113 full shells' barriers by a mean of 4%, and VASP's r²SCAN from 14 barriers by 1%. In cells four times as large, 9 barriers at charge +1 moved by a mean of 1.4%, and 3 other saddles weren't found again. Real films have rarer and deeper traps, and other defects, than a few small cells do.", "film_alone": {"atoms_in_a_cell": {"H": 12, "Si": 108}, "density_g_per_cm3": 2.16, "r²SCAN_permittivity_at_Γ_as_a_median_of_three_cells": {"static": 11.52, "optical": 11.04}, "gap_at_Γ_eV": {"r²SCAN": 1.27, "r²SCAN+rVV10": 1.26, "PBEsol": 1.04, "HSE06": 1.65, "DD-PBE0": 1.51}}, "definitions": "A cell's barrier is the highest top on the lowest chain of hops found that takes the guest from its lowest site to a site at least 10 Å away, and counts from the lowest site. The search, in r²SCAN, pulled the guest from the low sites in many directions, ran elastic bands between some of them, converged the saddles that mattered, and relaxed to both sides of each. The other methods were run only at the first site and r²SCAN's one or two highest tops, so they can miss their own highest. It's that atom's own barrier, with no field and no other defect. The charge is the whole cell's, and the barrier has no correction for its images. The film's strain energy is that of its atoms as they stand, with the guest taken away, over the untouched film. Its lasting change compares the last site with the first, each emptied and relaxed. Two of the film's atoms count as bonded up to 0.33 Å over their covalent radii's sum, unless both are Si, Ge, B or P and they share two or more N, O or C neighbours. A bond is listed as broken or made only if their distance also changes by over 0.5 Å, and a metal's contacts with metals, Si or Ge aren't listed.", "this_charge's_mean_energy_over_the_stablest_at_mid-gap_eV": {"r²SCAN": 0.0, "HSE06": 0.0}, "mean_barrier_eV": {"r²SCAN": 1.95, "r²SCAN+rVV10": 1.96, "PBEsol": 1.72, "HSE06": 1.9, "DD-PBE0": 1.85}, "methods_spread_percent_of_r²SCAN's": 12, "methods_agree_on_the_cells'_order": true, "rates": {"about": "log₁₀ of the rate a second of such a move, from each method's mean barrier, with an assumed prefactor of 10¹³ a second, no field, and the film and the charge unchanged. An error of 0.2 eV is 1.5 powers of ten at 400 °C.", "100 °C": {"r²SCAN": -13.3, "r²SCAN+rVV10": -13.5, "PBEsol": -10.2, "HSE06": -12.7, "DD-PBE0": -12.0, "r²SCAN's_slowest_and_fastest_cells": [-21.3, -1.7]}, "400 °C": {"r²SCAN": -1.6, "r²SCAN+rVV10": -1.7, "PBEsol": 0.1, "HSE06": -1.2, "DD-PBE0": -0.9, "r²SCAN's_slowest_and_fastest_cells": [-6.0, 4.9]}}, "by_cell": {"cell 1": {"search": "66 pulls and 4 bands met 27 sites and 0 converged saddles, in 4,434 force calls, of which the last 3,652 gained little or nothing.", "barrier_eV": {"r²SCAN": 2.54, "r²SCAN+rVV10": 2.54, "PBEsol": 2.27, "HSE06": 2.51, "DD-PBE0": 2.43}, "r²SCAN": {"lowest_site": {"film's_bonds_changed": "none", "neighbours_Å": "H 2.19, H 2.27, H 2.31, H 2.34, Si 3.04, Si 3.30, Si 3.30", "cell's_moment_μB": 0, "film's_strain_energy_eV": 0.07, "atoms_within_3.6_Å_of_the_guest_xyz": "H -1.78 0.16 -1.27; H 1.05 1.65 -1.15; H 0.57 -0.80 -2.09; H -0.13 -2.29 0.46; Si 1.58 -0.19 2.59; Si 1.19 -3.02 0.45; Si 0.52 1.88 2.66; Si 2.80 -1.41 1.05; Si 2.01 2.69 -0.64; Si -2.46 0.49 -2.56"}, "highest_top": {"distance_from_the_lowest_site_Å": 10.8, "film's_bonds_changed_since_then": "none", "neighbours_Å": "Si 2.48, Si 2.49, Si 2.59, Si 2.59, Si 2.70, Si 2.76, Si 2.83", "cell's_moment_μB": 0, "film's_strain_energy_eV": 0.94, "atoms_within_3.6_Å_of_the_guest_xyz": "Si -1.82 1.42 0.91; Si 1.70 -0.08 -1.81; Si 0.74 -2.27 -1.01; Si -1.52 -0.80 1.93; Si 0.36 2.51 0.93; Si 2.29 1.54 -0.12; Si -1.59 -2.34 0.02; Si 0.61 -1.90 2.59; Si -2.82 1.43 -1.41; Si 2.04 -2.82 0.89"}, "hops": [{"top_eV": 1.98, "top_is": "the highest point of a pull or a band, as no saddle converged", "neighbours_at_the_top_Å": "Si 2.54, Si 2.55, Si 2.58, Si 2.66, Si 2.68, Si 2.71, Si 2.94", "next_site_eV": 1.03, "neighbours_there_Å": "Si 2.59, Si 2.79, Si 2.81, Si 2.86, Si 2.87, Si 2.87, Si 3.00, Si 3.18, Si 3.20, Si 3.25", "guest_moves_Å": 8.8, "film's_largest_move_Å": 0.3, "lesser_sites_passed": 3}, {"top_eV": 2.54, "top_is": "the highest point of a pull or a band, as no saddle converged", "neighbours_at_the_top_Å": "Si 2.48, Si 2.49, Si 2.59, Si 2.59, Si 2.70, Si 2.76, Si 2.83", "next_site_eV": 1.05, "neighbours_there_Å": "Si 2.69, Si 2.78, Si 2.79, Si 2.82, Si 2.89, Si 2.91, Si 2.97, Si 3.05, Si 3.10, Si 3.15, Si 3.29", "guest_moves_Å": 5.3, "film's_largest_move_Å": 0.3}], "film's_bonds_changed_at_the_end": "none", "lasting_change_in_the_film_eV": 0.0}}, "cell 2": {"search": "69 pulls and 4 bands met 27 sites and 0 converged saddles, in 4,891 force calls, of which the last 4,198 gained little or nothing.", "barrier_eV": {"r²SCAN": 1.09, "r²SCAN+rVV10": 1.12, "PBEsol": 0.95, "HSE06": 1.0, "DD-PBE0": 1.01}, "r²SCAN": {"lowest_site": {"film's_bonds_changed": "none", "neighbours_Å": "H 2.29, H 2.36, Si 3.13, Si 3.17, Si 3.20, Si 3.23, Si 3.24, Si 3.27, Si 3.29", "cell's_moment_μB": 0, "film's_strain_energy_eV": 0.06, "atoms_within_3.6_Å_of_the_guest_xyz": "H 2.05 -0.65 -0.80; H 1.82 0.21 1.50; H 1.75 -2.42 0.29; Si 1.09 0.67 2.72; Si -0.20 -1.21 -2.88; Si -2.66 -0.65 1.58; Si -0.66 2.65 -1.67; H 2.39 2.13 0.18; Si -0.95 -2.81 -1.27; Si 2.04 -1.24 -2.18; Si -0.79 -0.59 3.09; Si -1.44 0.77 -2.83; Si -1.35 2.94 0.62; Si 0.69 -3.47 0.21"}, "highest_top": {"distance_from_the_lowest_site_Å": 12.0, "film's_bonds_changed_since_then": "none", "neighbours_Å": "H 1.90, H 2.26, H 2.27, Si 2.71, Si 2.85, Si 2.87", "cell's_moment_μB": 0, "film's_strain_energy_eV": 0.72, "atoms_within_3.6_Å_of_the_guest_xyz": "H -1.85 0.26 0.32; H 0.01 0.59 -2.18; H 0.25 -1.60 -1.59; Si 2.51 -0.79 0.63; Si -2.48 -1.08 0.64; Si 0.50 2.80 -0.06; Si 1.64 -2.01 -1.21; Si 2.25 1.53 0.91; Si 0.45 2.02 -2.28; Si -1.24 -3.10 0.78; H -0.52 -3.44 -0.48"}, "hops": [{"top_eV": 0.99, "top_is": "the highest point of a pull or a band, as no saddle converged", "neighbours_at_the_top_Å": "H 1.85, H 2.30, H 2.41, H 2.47, Si 2.76, Si 2.84", "next_site_eV": 0.39, "neighbours_there_Å": "H 2.19, H 2.21, H 2.34, H 2.34, H 2.48, Si 2.83, Si 2.98, Si 3.21", "guest_moves_Å": 4.8, "film's_largest_move_Å": 0.4}, {"top_eV": 0.8, "top_is": "the highest point of a pull or a band, as no saddle converged", "neighbours_at_the_top_Å": "H 2.01, H 2.09, H 2.16, H 2.17, Si 2.98, Si 3.13", "next_site_eV": 0.16, "neighbours_there_Å": "H 2.16, H 2.25, H 2.32, Si 2.99, Si 3.00, Si 3.06, Si 3.19, Si 3.23", "guest_moves_Å": 3.0, "film's_largest_move_Å": 0.7}, {"top_eV": 0.76, "top_is": "the highest point of a pull or a band, as no saddle converged", "neighbours_at_the_top_Å": "Si 2.60, Si 2.61, Si 3.04, Si 3.16, Si 3.17, Si 3.18", "next_site_eV": 0.1, "neighbours_there_Å": "Si 2.97, Si 3.07, Si 3.12, Si 3.17, Si 3.19, Si 3.23, Si 3.34", "guest_moves_Å": 3.9, "film's_largest_move_Å": 0.5}, {"top_eV": 1.09, "top_is": "the highest point of a pull or a band, as no saddle converged", "neighbours_at_the_top_Å": "H 1.90, H 2.26, H 2.27, Si 2.71, Si 2.85, Si 2.87", "next_site_eV": 0.62, "neighbours_there_Å": "H 2.02, H 2.05, H 2.15, H 2.41, Si 3.01, Si 3.05", "guest_moves_Å": 6.7, "film's_largest_move_Å": 1.5}], "film's_bonds_changed_at_the_end": "none", "lasting_change_in_the_film_eV": 0.0}}, "cell 3": {"search": "5 paths that a learned potential proposed, 95 pulls (5 of them drawing together atoms of the film that had lost a bond) and 7 bands met 63 sites and 0 converged saddles, in 10,470 force calls, of which the last 3,941 gained little or nothing.", "barrier_eV": {"r²SCAN": 2.23, "r²SCAN+rVV10": 2.23, "PBEsol": 1.93, "HSE06": 2.19, "DD-PBE0": 2.09}, "r²SCAN": {"lowest_site": {"film's_bonds_changed": {"broken": {"Si–Si": 4}, "made": {"Si–Si": 4}}, "neighbours_Å": "H 2.36, H 2.44, Si 3.05", "cell's_moment_μB": 0, "film's_strain_energy_eV": -1.03, "atoms_within_3.6_Å_of_the_guest_xyz": "H 0.29 -2.18 0.86; H -1.11 0.90 1.97; H -1.29 -1.85 -1.51; H -2.02 -0.85 1.61; H 0.52 -1.18 -2.52; H 0.22 2.81 -0.46; Si 2.69 1.03 -0.98; H -2.97 0.89 0.33; Si -1.06 2.97 -1.25; Si -2.77 -1.61 -1.37"}, "highest_top": {"distance_from_the_lowest_site_Å": 5.6, "film's_bonds_changed_since_then": "none", "neighbours_Å": "Si 2.55, Si 2.58, Si 2.64, Si 2.73, Si 2.76, Si 2.84, Si 2.94", "cell's_moment_μB": 0, "film's_strain_energy_eV": -0.32, "atoms_within_3.6_Å_of_the_guest_xyz": "Si 2.39 -0.52 -0.71; Si -1.69 0.02 1.95; Si -2.56 0.59 -0.28; Si 0.72 -0.53 -2.58; Si 2.29 0.66 1.39; Si -1.65 -0.84 -2.16; Si 0.30 1.14 2.70; H 2.40 -1.98 -0.40; Si -1.55 -2.34 2.07"}, "hops": [{"top_eV": 1.86, "top_is": "the highest point of a pull or a band, as no saddle converged", "neighbours_at_the_top_Å": "H 1.90, H 1.91, H 1.97, Si 3.14", "next_site_eV": 0.73, "neighbours_there_Å": "H 2.33, H 2.34, H 2.48, Si 2.91, Si 2.99, Si 3.04, Si 3.05, Si 3.31", "guest_moves_Å": 4.4, "film's_largest_move_Å": 0.1}, {"top_eV": 1.25, "top_is": "the highest point of a pull or a band, as no saddle converged", "neighbours_at_the_top_Å": "H 2.14, Si 2.78, Si 2.82, Si 2.95, Si 2.99", "next_site_eV": 1.03, "neighbours_there_Å": "H 2.19, Si 2.72, Si 2.81, Si 2.90, Si 2.91, Si 3.06, Si 3.11, Si 3.20, Si 3.23, Si 3.34", "guest_moves_Å": 2.7, "film's_largest_move_Å": 0.3}, {"top_eV": 2.23, "top_is": "the highest point of a pull or a band, as no saddle converged", "neighbours_at_the_top_Å": "Si 2.55, Si 2.58, Si 2.64, Si 2.73, Si 2.76, Si 2.84, Si 2.94", "next_site_eV": 1.14, "neighbours_there_Å": "Si 2.79, Si 2.83, Si 2.83, Si 2.84, Si 2.93, Si 3.00, Si 3.09, Si 3.10, Si 3.18, Si 3.25, Si 3.34, Si 3.35", "guest_moves_Å": 3.7, "film's_largest_move_Å": 0.3}, {"top_eV": 1.48, "top_is": "the highest point of a pull or a band, as no saddle converged", "neighbours_at_the_top_Å": "Si 2.69, Si 2.70, Si 2.76, Si 2.78, Si 2.79, Si 2.81, Si 2.95, Si 3.03", "next_site_eV": 1.34, "neighbours_there_Å": "Si 2.63, Si 2.69, Si 2.75, Si 2.91, Si 2.95, Si 2.95, Si 2.99, Si 2.99, Si 3.10, Si 3.19", "guest_moves_Å": 4.1, "film's_largest_move_Å": 0.2, "lesser_sites_passed": 1}], "film's_bonds_changed_at_the_end": "none", "lasting_change_in_the_film_eV": 0.0}}}, "doubts": ["Some of these results are doubtful; see the notes after them."], "notes_on_the_results": {"doubts": ["The highest top in cell 1 is the highest point of a pull or a band, as no saddle converged, so it's rough, and more often too high than too low.", "The highest top in cell 2 is the highest point of a pull or a band, as no saddle converged, so it's rough, and more often too high than too low.", "The highest top in cell 3 is the highest point of a pull or a band, as no saddle converged, so it's rough."]}, "run_times": ["further relaxations at one charge, in r²SCAN at the searches' cutoff, in our DFT code, 3 runs (121 atoms): 1,280 to 2,551 s each on 8 vCPUs (AMD EPYC).", "a stretch of the search for hops, in r²SCAN at the searches' cutoff, in our DFT code, 9 runs (121 atoms): 284 to 8,097 s each on 8 vCPUs (AMD EPYC, Intel Xeon).", "single points in r²SCAN, with the search for lower states, in our DFT code, 9 runs (120 to 121 atoms): 121 to 379 s each on 8 vCPUs (AMD EPYC, Intel Xeon).", "single points in r²SCAN, then r²SCAN+rVV10, then PBEsol, with the search for lower states, in our DFT code, 7 runs (121 atoms): 104 to 376 s each on 8 vCPUs (AMD EPYC, Intel Xeon).", "single points in HSE06, then DD-PBE0, with the search for lower states, in our DFT code, 7 runs (121 atoms): 23 to 41 s each on one H200.", "relaxations of the film with the guest taken out, in r²SCAN at the searches' cutoff, in our DFT code, 3 runs (120 atoms): 617 to 1,512 s each on 4 vCPUs (AMD EPYC).", "searches for saddles and their ends with a learned potential, and not DFT, 2 runs (121 atoms): 305 to 344 s each on one shared H100.", "saddles from proposed paths, in r²SCAN at the searches' cutoff, in our DFT code (121 atoms): 12,364 s on 8 vCPUs (AMD EPYC).", "bands that could complete a lower chain, in r²SCAN at the searches' cutoff, in our DFT code (121 atoms): 27 s on one H100."]}